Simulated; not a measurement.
{"formula": "Y2RhSi2", "space_group": "P4/mbm", "property": "optical response and colour of a metal", "method": {"name": "r²SCAN", "program": "dft", "known_error": "In our tests on 21 metals, its reflectance near 633 nm missed the measured one by 4 percentage points in the median, but by 19 to 28 in copper, TiN and AuAl₂, and in an earlier test by 38 in VN."}, "notes": ["The spectrum is that of independent particles, without local fields or spin–orbit coupling. The free electrons' damping isn't calculated, but taken as 0.1 eV. The transitions between bands are smeared by 0.1 eV, and their lifetimes, which would smooth peaks and dips, are left out.", "A reflectance is a flat surface's at normal incidence, and the colour is that of its mirror reflection in daylight. They and ε are means over polarisations. The film is free-standing and has that mean ε, and the sunlight is AM1.5G. The sphere is far smaller than the wavelength, and a value for a range is a mean over photon energy.", "The lowest plasmon is taken as the first energy at which ε₁ rises through zero with an ε₂ under 2, or under 5 if that zero is sharp. The strongest peak of energy loss can lie far higher. Over 8 eV ε₁ often grazes zero, so the plasmon can be many eV wide, and another zero could have counted. Its energy hasn't been tested against measurement."], "values": {"unscreened_plasma_energy_of_free_electrons_eV": 3.09, "polarisation_of_plasmon_and_onset": "none, as they are those of the mean ε", "lowest_plasmon_eV": 16.15, "interband_onset_eV": null, "reflectance_percent": {"450 nm": 48, "550 nm": 46, "633 nm": 44, "650 nm": 44}, "permittivity_at_633_nm": {"ε1": 9.5, "ε2": 15}, "interband_ε2": {"0.5 eV": 25, "0.75 eV": 21, "1 eV": 22, "1.25 eV": 16, "1.5 eV": 15, "2 eV": 15, "3 eV": 12, "5 eV": 8.8}, "colour_CIELAB": {"L*": 74, "a*": -1, "b*": -2, "C*": 2}, "sunlight_absorbed_by_an_opaque_piece_percent": 53, "daylight_through_a_10_nm_film_percent": 25, "width_of_hyperbolic_range_eV": 0.0, "absorption_of_a_small_sphere_in_water_um2_per_um3": {"400 to 700 nm": 13, "700 to 1350 nm": 5.7}, "mean_interband_ε2_from_800_to_2500_nm": 19}, "structure": {"cell": {"a": 6.562, "c": 4.441}, "sites": [["Y", "4g", 0.1749, 0.6749, 0], ["Rh", "2b", 0, 0, 0.5], ["Si", "4h", 0.3668, 0.8668, 0.5]], "relaxed_in": "r²SCAN", "starting_structure": "a calculated one from the Alexandria database"}, "ground_state": {"method": "r²SCAN", "program": "dft", "energy_above_hull_meV_per_atom": 62, "magnetic_order": "none"}, "notes_on_the_results": {"notes": ["The mean ε₁ first rises through zero at 0.63 eV, but with an ε₂ of 23 that is too damped to count as a plasmon. The lowest zero that is sharp, or has little loss, is the plasmon at 16.15 eV.", "Up to 8 eV, the mean ε₂ of the transitions between bands has local peaks of 25 at 0.5 eV and 21 at 2.5 eV. It is already over 1 at 0.3 eV, the lowest energy that is looked at, so no onset is given. A clear window, in which it stays under 1 just above the plasmon, is looked for only where the plasmon lies under 5 eV.", "At 633 nm, depending on the polarisation, it reflects 45% across c and 43% along c, a contrast of 2 points.", "The absorption of a small sphere of it in water has no strong, clear peak between 0.5 and 5 eV, but rises to 55 μm² per μm³ by 5 eV. The sphere's plasmon needs ε₁ near −3.5 and a small ε₂.", "From 5.43 eV to 6.90 eV, ε₁ is negative for one polarisation and positive for another, and that is the widest of several such stretches. But to count as hyperbolic it has to be larger in size than ε₂ in both, and no such range is 0.05 eV wide. Within that stretch it comes nearest at 6.40 eV, where ε is −1.4 + 8.2i across c and 1.3 + 8.2i along c.", "The remaining notes are on the crystal's structure and ground state.", "The crystal lies 62 meV per atom above another structure of this formula, one from the Materials Project in space group C2/m."]}, "run_times": {"this_property": ["r²SCAN single point with independent-particle optics (10 atoms, 300 k-points, 150-point k-mesh for the optics, 134 bands, k·p interpolation between the k-points): 58 s on 4 vCPUs (Intel Xeon)."]}}